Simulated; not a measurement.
{"formula": "YPd6Ga4", "space_group": "P-6m2", "property": "orbital make-up of the electronic states", "method": {"name": "r²SCAN, with Löwdin's projections of the states", "program": "our DFT code", "known_error": "In our tests on 61 crystals, our DFT code and VASP agreed within 0.05 eV on a centre and 1 point on a share nine times in ten, but another choice of orbitals often changes a share by 10 to 60% of itself, and typically moves a centre by 0.1 eV, or by 0.3 for an early metal's d and 0.7 for a metal's p."}, "notes": ["Our DFT code projects the states on free atoms' orbitals, made orthogonal by Löwdin's method, and our own script averages over energy, so counts and shares are approximate.", "A shell's centre is the mean energy of the middle 80% of its filled states, over all its element's atoms, and its marks are the means around their 10% and 90% points. Its count includes its share of the bonds, so a formally empty shell has one too.", "Energies are from the Fermi level, and states are counted down to −12 eV, or −17 for Y 4d, Ga 4s and Ga 4p. A shell may have gaps between its marks, so its centre is a mean and needn't be a level. Weight in a distant band can pull a mark far out, and the centre too.", "Densities of states are of both spins, and are converged to about 5%, except beside narrow peaks and in dips. Those at the Fermi level are averaged over about 0.1 eV, so beside a steep edge they take in its tail.", "The rest of the states lies in shells that aren't named, such as most elements' outer s, or in no orbital, as between the atoms. Most metals' empty p shells aren't projected on, so their neighbours' counts and shares take in part of that weight.", "The d shell of Y is wide enough to take in part of the neighbours' states, so its weight in the filled states and at the Fermi level can be too high."], "values": {"filled_shells": {"Y 4d": {"electrons_per_atom": 1.8, "centre_eV": -2.66, "lower_mark_eV": -6.6, "upper_mark_eV": -0.2}, "Pd 4d": {"electrons_per_atom": 9.3, "centre_eV": -3.38, "lower_mark_eV": -5.1, "upper_mark_eV": -1.9}, "Ga 4s": {"electrons_per_atom": 1.2, "centre_eV": -6.92, "lower_mark_eV": -9.1, "upper_mark_eV": -1.6}, "Ga 4p": {"electrons_per_atom": 2.1, "centre_eV": -3.53, "lower_mark_eV": -6.5, "upper_mark_eV": -0.7}}, "states_at_the_fermi_level_per_eV_per_atom": 0.5, "mean_states_per_eV_per_atom_in_ranges_from_the_fermi_level": {"−1.5 to 0 eV": 0.35, "−0.3 to 0 eV": 0.42, "0 to 0.3 eV": 0.41, "0 to 1.5 eV": 0.38}, "shares_at_the_fermi_level_percent": {"Ga 4p": 35, "Pd 4d": 31, "Y 4d": 19, "Ga 4s": 6, "the rest": 9}, "states_at_the_fermi_level_per_eV_per_atom_of_its_element": {"Y 4d": 1.06, "Pd 4d": 0.28, "Ga 4s": 0.083, "Ga 4p": 0.48}}, "structure": {"cell": {"a": 7.288, "c": 3.875}, "sites": [["Y", "1a", 0, 0, 0], ["Pd", "3j", 0.5334, 0.4666, 0], ["Pd", "3k", 0.1979, 0.8021, 0.5], ["Ga", "1c", "1/3", "2/3", 0], ["Ga", "3k", 0.801, 0.199, 0.5]], "relaxed_in": "r²SCAN", "starting_structure": "a calculated one from the Alexandria database"}, "ground_state": {"method": "r²SCAN", "program": "our DFT code", "energy_above_hull_meV_per_atom": 0, "magnetic_order": "none"}, "notes_on_the_results": {"notes": ["Within 1.5 eV of the Fermi level the density of states, per eV and atom and averaged over about 0.1 eV, is highest (0.68) at the lower end of that range. Within 1.5 eV of the Fermi level it is lowest (0.26) at +0.65 eV."]}, "run_times": {"this_property": ["Our DFT code, r²SCAN single point with density of states (11 atoms, 324 k-points, 2,057-point k-mesh for the density of states): 33 s on 16 vCPUs (AMD EPYC)."]}}